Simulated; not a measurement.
{"formula": "Sr2BiRhO6", "space_group": "C2/m", "property": "phonon spectrum", "method": {"name": "harmonic phonons by finite displacements in r²SCAN", "program": "Our DFT code for the forces and phonopy 4.13 for the interpolation, with our own scripts for the force constants and sums", "known_error": "In our tests of r²SCAN, 11 of 136 crystals with a measured structure had an imaginary mode, and in 7 crystals whose lowest mode was at 20i to 73i cm⁻¹, VASP's lay within 9 cm⁻¹ of it."}, "notes": ["The force constants are from frozen waves at 6 distinct wavevectors, on a superlattice that is at least 11 Å across.", "The zone's boundary is listed only where a wave doubles the cell.", "The dispersion's lines are in the reciprocal axes of the conventional cell, and run from Γ up to the wave that doubles the primitive cell. A point with * is interpolated, which is least sure for the lowest branches, and can make a real mode imaginary. Without the LO–TO splitting, its longitudinal modes may be too low at ζ = 0, and any interpolated point is less sure.", "A negative frequency is an imaginary one.", "Wavevectors q are in the reciprocal axes of the conventional cell.", "The vibrations are calculated without spin–orbit coupling, which can shift them with such heavy atoms."], "caution": "Some of these results are doubtful; see the notes after them.", "structure": {"cell": {"a": 9.889, "b": 5.708, "c": 5.858, "beta": 125.34}, "sites": [["Sr", "4i", 0.2459, 0, 0.7351], ["Bi", "2a", 0, 0, 0], ["Rh", "2d", 0, 0.5, 0.5], ["O", "4i", 0.2575, 0, 0.1673], ["O", "8j", 0.053, 0.2551, 0.3087]], "relaxed_in": "r²SCAN", "starting_structure": "a calculated one, made by putting other elements into a structure from the Materials Project or the Crystallography Open Database and relaxing it with the learned potential PET-OMat"}, "values": {"has_imaginary_modes": true, "most_imaginary_frequency_cm-1": -75, "most_imaginary_at": "q = (1, 0, 0)", "highest_frequency_cm-1": 591, "optical_frequencies_at_gamma_cm-1": [48, 84, 126, 139, 145, 152, 161, 164, 167, 212, 218, 226, 228, 281, 282, 298, 323, 330, 334, 394, 414, 488, 497, 510, 532, 575, 577], "frequencies_at_zone_boundary_cm-1": {"q = (1, 0, 0)": [-75, 60, 69, 97, 120, 123, 126, 133, 136, 137, 153, 185, 193, 221, 246, 264, 278, 289, 308, 332, 354, 395, 397, 417, 474, 477, 515, 523, 571, 579], "q = (1, 0, 1/2)": [-8, 69, 82, 101, 101, 111, 121, 133, 163, 168, 180, 194, 197, 207, 214, 227, 284, 288, 303, 332, 342, 361, 404, 411, 442, 504, 518, 548, 551, 587], "q = (1/2, 1/2, 0)": [33, 55, 81, 99, 100, 132, 139, 150, 161, 173, 186, 189, 201, 224, 234, 245, 272, 297, 298, 324, 347, 368, 394, 396, 418, 508, 515, 549, 568, 573], "q = (0, 0, 1/2)": [38, 46, 71, 87, 97, 114, 115, 134, 153, 169, 179, 188, 199, 205, 211, 236, 296, 307, 314, 318, 338, 363, 389, 421, 436, 511, 525, 549, 552, 582], "q = (1/2, 1/2, 1/2)": [69, 81, 93, 94, 111, 114, 124, 126, 135, 158, 166, 197, 220, 230, 251, 260, 276, 286, 307, 317, 318, 356, 418, 419, 475, 490, 500, 515, 571, 591]}, "dispersion_cm-1": {"(ζ, 0, 0)": {"ζ = 0": [0, 0, 0, 48, 84, 126, 139, 145, 152, 161, 164, 167, 212, 218, 226, 228, 281, 282, 298, 323, 330, 334, 394, 414, 488, 497, 510, 532, 575, 577], "ζ = 1/2*": [-46, 54, 67, 101, 102, 117, 133, 140, 142, 148, 154, 173, 196, 221, 239, 251, 277, 299, 304, 329, 346, 374, 390, 423, 443, 477, 518, 554, 567, 571], "ζ = 1": [-75, 60, 69, 97, 120, 123, 126, 133, 136, 137, 153, 185, 193, 221, 246, 264, 278, 289, 308, 332, 354, 395, 397, 417, 474, 477, 515, 523, 571, 579]}, "(0, ζ, 0)": {"ζ = 0": [0, 0, 0, 48, 84, 126, 139, 145, 152, 161, 164, 167, 212, 218, 226, 228, 281, 282, 298, 323, 330, 334, 394, 414, 488, 497, 510, 532, 575, 577], "ζ = 1/2*": [51, 62, 87, 91, 110, 111, 129, 139, 144, 167, 181, 207, 213, 227, 231, 249, 273, 292, 304, 306, 333, 375, 399, 409, 433, 485, 513, 558, 572, 576], "ζ = 1": [-75, 60, 69, 97, 120, 123, 126, 133, 136, 137, 153, 185, 193, 221, 246, 264, 278, 289, 308, 332, 354, 395, 397, 417, 474, 477, 515, 523, 571, 579]}, "(0, 0, ζ)": {"ζ = 0": [0, 0, 0, 48, 84, 126, 139, 145, 152, 161, 164, 167, 212, 218, 226, 228, 281, 282, 298, 323, 330, 334, 394, 414, 488, 497, 510, 532, 575, 577], "ζ = 1/4*": [-20, 54, 70, 75, 82, 121, 137, 139, 149, 149, 155, 177, 204, 217, 227, 233, 290, 298, 305, 325, 332, 346, 404, 419, 444, 497, 515, 557, 564, 577], "ζ = 1/2": [38, 46, 71, 87, 97, 114, 115, 134, 153, 169, 179, 188, 199, 205, 211, 236, 296, 307, 314, 318, 338, 363, 389, 421, 436, 511, 525, 549, 552, 582]}}, "density_of_states": {"bin_width_cm-1": 40, "percent_of_modes": [1, 7, 11, 13, 8, 10, 5, 9, 7, 3, 7, 2, 6, 4, 6], "percent_imaginary": 0.8}, "mean_frequency_cm-1": null, "zero_point_energy_meV_per_atom": null, "vibrational_entropy_J_per_K_mol_atoms": null, "isochoric_heat_capacity_J_per_K_mol_atoms": null}, "ground_state": {"method": "r²SCAN", "program": "our DFT code", "energy_above_hull_meV_per_atom": 38, "magnetic_order": "none"}, "notes_on_the_results": {"notes": ["With so small a gap the electrons are smeared by 0.15 eV, as a metal's are, which can put some of them across it.", "The band gap in r²SCAN is too small for Born charges, so the LO–TO splitting is left out near Γ, and the top of each band of modes may be too low. So may the highest frequency, and any gap between the bands may be too wide or not be real.", "There are imaginary modes at 2 of the 6 wavevectors that were calculated. The lowest calculated mode is 75i cm⁻¹ at the zone-boundary point q = (1, 0, 0). It has 54% of its kinetic energy on Sr and 46% on O. O moves furthest. So the crystal would distort at 0 K, unless zero-point motion prevents it. Heat can make such a structure stable, which harmonic phonons can't show.", "The sums over the modes don't count as values, since they need every mode to be real. With every imaginary mode, which is 0.8% of all, taken as a real one of the same size, the sums over the zone give a mean frequency of 273 cm⁻¹, a zero-point energy of 50.8 meV per atom, and at 298 K an entropy of 25.4 and a heat capacity of 21.0 J/(K·mol of atoms).", "The remaining notes are on the crystal's structure and ground state.", "In r²SCAN, a gap as narrow as this crystal's is often half the real one, or less."]}, "run_times": {"this_property": ["Our DFT code, r²SCAN single point, 85 runs: from 7 s (10 atoms, 8×8×8 k-mesh) to 51 s (20 atoms, 256 k-points) on 16 vCPUs, summing to 39 min.", "phonopy, phonon spectrum and thermal properties from given force constants (10 atoms): 2 s on 4 vCPUs (AMD EPYC).", "phonopy, phonon density of states from given force constants (10 atoms): 1 s on 4 vCPUs (AMD EPYC).", "phonopy, phonon dispersion from given force constants (10 atoms): 2 s on 4 vCPUs (AMD EPYC).", "Together these used 10 vCPU-hours."]}}